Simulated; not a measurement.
{"film": "amorphous SiO₂ with one OH group to six Si", "gas": "H₂S", "bond": "Si–O", "reaction": "Si–O + H₂S → Si–SH + H–O", "method": "Plane-wave PAW DFT in VASP 6.6.1, at Γ, in fixed periodic cells with one molecule and no spin. The learned potential PET-MAD, with D3(BJ), proposed paths from each bond's roomiest sides, chose the bonds that DFT repeats, and chose the optimiser's steps. r²SCAN+rVV10 converged every minimum and saddle on its own forces at 400 eV, and relaxed down both sides of each saddle. Vibrations, and the energies that an outcome or a doubt quotes, are also at those settings. The other energies are single points at those structures, at 600 eV and with harder PAW datasets for most non-metals, in r²SCAN+rVV10, r²SCAN, rev-vdW-DF2 and PBE0-D3(BJ), of which the last three may prefer other structures. The top and the products were also tried as a triplet and with opposed spins, in r²SCAN+rVV10.", "cells": "The film is modelled by 5 periodic cells, with no surface, which were chosen from 12 for a low energy and a wide gap. Each was built from chosen groups, with no dangling bond, by Wooten, Winer and Weaire's bond switching on our own rough springs, at a chosen 2.15 g/cm³, so its chemistry is assumed, and a deposited film has more defects. The learned potential PET-MAD-S 1.6 then relaxed each, with or without a brief anneal, and kept whichever of 60 or more local disturbances lowered it, and r²SCAN+rVV10 relaxed it to zero stress. This record uses 3 of them, with their atoms relaxed again in VASP.", "atoms_in_a_cell": {"Si": 36, "O": 75, "H": 6}, "check_against_measurements": "These reactions missed our check against the literature, which is thin, and covers only H₂O and H₂ at Si–O, Ge–O, Si–Si and Si–N. With zero-point energies, r²SCAN+rVV10's lowest energies of reaction were 0.5 to 1.6 eV under four measured enthalpies, in silica, a sodium silicate and amorphous silicon, with one sign right. That mean error of 1.1 eV, or 530% of their size, misses both our first mark of 35% and the looser 0.3 eV that replaced it. Looking afterwards, we found each measured value between our lowest and typical ones, so these quickly made cells' most strained bonds are probably weaker than those that such measurements see. Only two of three measured orders were right, as H₂ came out harder to free from silicon than from its nitride. Two barriers met their mark of 25% on average, which says little: H₂'s release from silicon was 36% too high, and SiO₂'s typical barrier for H₂O matched a value that a model only extrapolates from the growth of cracks.", "known_errors": "In 14 such reactions of small molecules, all four functionals put the top too low against CCSD(T), by 0.16 to 0.23 eV on average (12 to 18%). So their agreement doesn't bound the error, and a rate may be 10³ to 10⁴ times too high at 25 °C, though tunnelling would raise the true one. Their energies of reaction were 0.03 to 0.05 eV off (4 to 8%). At 26 bonds in films, none of them a sulphide or selenide, our second DFT code agreed in r²SCAN+rVV10 to about 0.01 eV (1 to 2%). So did a 2×2×2 mesh, but for In₂O₃ and silicon's Si–Si, where it was 0.05 to 0.08 eV higher (3 to 13%). The search can miss the molecule's lowest pose near a bond, which leaves a barrier too low. The rest is by the learned potential. In a cell twice as wide, tops moved by 0.05 eV on average (3%) and products by 0.08 eV (13%), mostly down. The choice of random bonds leaves a typical value unsure by about 0.2 eV (11% of a top, and 27% of an energy of reaction), and a lowest value depends on these cells' few most strained bonds. In eight cases of silicon's compounds with no metal, a search with twice the effort moved no lowest or median top or energy of reaction by over 0.07 eV (7% of their mean size).", "definitions": "The molecule H–Y splits across one of the film's bonds M–X, to give M–Y and X–H. Here M is Si, X is O, and Y is the molecule's S. Energies over the free gas include the strain of making room in a cell of fixed volume, which a surface would spare, and which can outweigh the bonds' own energies in a dense film or for a large molecule. The molecule reacts alone, inside the film. A second molecule, a surface, a charge or a radical can lower the barrier greatly. Other reactions, as where H goes to an atom that isn't bonded to M, weren't searched, and may be easier or end lower. These products too may lie lower once they have moved further apart. The top is the path's highest saddle, and the barrier counts from the lowest minimum found before it, which is usually the intact molecule near the bond or bound to M. Its way through the film to that minimum isn't included, and may be the slower step. The potential also proposed other forms of the molecule and of the products near the path's two ends, and the ways between those and the path weren't followed. The energy of reaction is that of the products' lowest form found. Where the film relaxed lower once the gas was taken away, energies count from that. Rates are for one bond, by harmonic transition-state theory, with no tunnelling or back reaction. Only the molecule, M, X and X's own H vibrate, none more softly than 60 cm⁻¹. A prefactor goes with the barrier as given, and so holds the zero-point term. The rate at 1 bar is the rate once there times the chance that a molecule is there, in equilibrium with an ideal gas, and free energies have each gas at 1 bar. The film needn't last at these temperatures.", "search": "The cells have 414 such bonds. The potential searched 24 at random, and 24 more whose tops or products were their cell's lowest in a quicker look at the rest. At the random ones it found a saddle at 24. Those counts aren't DFT's.", "summary_eV": {"the lowest top over the free gas": {"r²SCAN+rVV10": 0.95, "r²SCAN": 1.26, "rev-vdW-DF2": 0.89, "PBE0-D3(BJ)": 0.95}, "the barrier at the bond with the lowest top": {"r²SCAN+rVV10": 1.38, "r²SCAN": 1.37, "rev-vdW-DF2": 1.22, "PBE0-D3(BJ)": 1.38}, "the lowest energy of reaction": {"r²SCAN+rVV10": 0.14, "r²SCAN": 0.47, "rev-vdW-DF2": 0.04, "PBE0-D3(BJ)": 0.1}, "a typical top over the free gas": {"r²SCAN+rVV10": 2.21, "r²SCAN": 2.57, "rev-vdW-DF2": 2.09, "PBE0-D3(BJ)": 2.21, "note": "It's over 3 bonds. M and X stay bonded at 1 of them."}, "a typical barrier": {"r²SCAN+rVV10": 2.36, "r²SCAN": 2.38, "rev-vdW-DF2": 2.17, "PBE0-D3(BJ)": 2.35, "note": "It's over 3 bonds. M and X stay bonded at 1 of them."}, "a typical energy of reaction": {"r²SCAN+rVV10": 1.5, "r²SCAN": 1.85, "rev-vdW-DF2": 1.44, "PBE0-D3(BJ)": 1.45, "note": "It's over 3 bonds. M and X stay bonded at 1 of them."}}, "methods_agree_on": {"the sign of the lowest energy of reaction": true, "the sign of a typical energy of reaction": true, "the order of the bonds' tops": true, "the order of their energies of reaction": true}, "bonds": [{"cell": 1, "atoms_M_and_X": [12, 76], "chosen_for": "a low top", "outcome": "The path has one saddle. The barrier counts from another minimum of the molecule's, which lies 0.03 eV under the path's start. The products' lowest form is 0.06 eV under the path's own end.", "over_the_free_gas_and_the_bare_film_eV": {"before the top": {"r²SCAN+rVV10": -0.42, "r²SCAN": -0.11, "rev-vdW-DF2": -0.33, "PBE0-D3(BJ)": -0.43}, "top": {"r²SCAN+rVV10": 0.95, "r²SCAN": 1.26, "rev-vdW-DF2": 0.89, "PBE0-D3(BJ)": 0.95}, "products": {"r²SCAN+rVV10": 0.4, "r²SCAN": 0.71, "rev-vdW-DF2": 0.49, "PBE0-D3(BJ)": 0.3}}, "barrier_eV": {"r²SCAN+rVV10": 1.38, "r²SCAN": 1.37, "rev-vdW-DF2": 1.22, "PBE0-D3(BJ)": 1.38}, "r²SCAN+rVV10": {"zero-point_energies_to_add_eV": {"before the top": 0.08, "top": -0.01, "products": 0.14}, "top's_imaginary_wavenumber_with_the_rest_of_the_film_held_per_cm": 810, "bare_film": {"M's_neighbours_Å": "O 1.61, O 1.63, O 1.63, O 1.63", "X's_neighbours_Å": "Si 1.63, Si 1.63", "angles_at_X_from_M_degrees": [136], "distances_Å": {"M–X": 1.63}, "Bader_charges": {"M": 3.26, "X": -1.62}, "gap_at_Γ_eV": {"r²SCAN+rVV10": 6.21, "PBE0-D3(BJ)": 8.26}}, "before the top": {"distances_Å": {"M–X": 1.63, "M–Y": 4.28, "Y–H": 1.34, "X–H": 2.71}, "Bader_charges": {"M": 3.26, "X": -1.63, "Y": 0.07, "H": -0.01}, "Y's_neighbours_Å": "H 1.34, H 1.34", "gap_at_Γ_eV": {"r²SCAN+rVV10": 4.87, "PBE0-D3(BJ)": 6.58}}, "top": {"distances_Å": {"M–X": 1.83, "M–Y": 2.35, "Y–H": 1.54, "X–H": 1.31}, "Bader_charges": {"M": 3.17, "X": -1.53, "Y": -0.42, "H": 0.42}, "gap_at_Γ_eV": {"r²SCAN+rVV10": 5.65, "PBE0-D3(BJ)": 7.44}}, "products": {"distances_Å": {"M–X": 2.41, "M–Y": 2.11, "Y–H": 3.1, "X–H": 0.97}, "Bader_charges": {"M": 3.13, "X": -1.46, "Y": -0.63, "H": 0.66}, "Y's_neighbours_Å": "H 1.34, Si 2.11", "gap_at_Γ_eV": {"r²SCAN+rVV10": 4.74, "PBE0-D3(BJ)": 6.45}}, "atoms_about_M_at_the_top_Å": "Si(M) 0.00 0.00 0.00; O 1.45 0.62 -0.38; O -1.33 0.79 -0.61; O -0.20 0.56 1.57; O(X) -0.02 -1.07 -1.49; H(H) 0.24 -2.07 -0.71; H -1.62 1.54 -0.06; S(Y) 0.33 -2.17 0.83; H -1.00 -2.40 0.89; H -2.82 -0.15 -0.53; Si -0.24 -1.19 -3.10; O 0.46 0.03 -3.90; O -1.82 -1.35 -3.43; O 0.43 -2.61 -3.51", "rates": {"25 °C": {"log10_prefactor_per_s": 14.0, "log10_rate_once_there_per_s": -9.2, "log10_rate_at_1_bar_per_s": -11.0, "its_range_over_the_methods": [-16.2, -10.0], "free_energy_of_reaction_eV": 1.0}, "400 °C": {"log10_prefactor_per_s": 13.2, "log10_rate_once_there_per_s": 3.0, "log10_rate_at_1_bar_per_s": -2.0, "its_range_over_the_methods": [-4.3, -1.6], "free_energy_of_reaction_eV": 1.59}, "900 °C": {"log10_prefactor_per_s": 13.0, "log10_rate_once_there_per_s": 7.1, "log10_rate_at_1_bar_per_s": 1.3, "its_range_over_the_methods": [0.0, 1.5], "free_energy_of_reaction_eV": 2.31}}}}, {"cell": 1, "atoms_M_and_X": [13, 50], "chosen_for": "being typical", "outcome": "The path has one saddle. The barrier counts from another minimum of the molecule's, which lies 0.03 eV under the path's start. M and X stay bonded in the products.", "over_the_free_gas_and_the_bare_film_eV": {"before the top": {"r²SCAN+rVV10": 0.24, "r²SCAN": 0.6, "rev-vdW-DF2": 0.33, "PBE0-D3(BJ)": 0.26}, "top": {"r²SCAN+rVV10": 2.21, "r²SCAN": 2.58, "rev-vdW-DF2": 2.13, "PBE0-D3(BJ)": 2.23}, "products": {"r²SCAN+rVV10": 1.63, "r²SCAN": 1.99, "rev-vdW-DF2": 1.58, "PBE0-D3(BJ)": 1.6}}, "barrier_eV": {"r²SCAN+rVV10": 1.97, "r²SCAN": 1.98, "rev-vdW-DF2": 1.8, "PBE0-D3(BJ)": 1.97}, "r²SCAN+rVV10": {"zero-point_energies_to_add_eV": {"before the top": 0.09, "top": 0.1, "products": 0.16}, "top's_imaginary_wavenumber_with_the_rest_of_the_film_held_per_cm": 82, "bare_film": {"M's_neighbours_Å": "O 1.59, O 1.60, O 1.62, O 1.63", "X's_neighbours_Å": "Si 1.59, Si 1.59", "angles_at_X_from_M_degrees": [172], "distances_Å": {"M–X": 1.59}, "Bader_charges": {"M": 3.27, "X": -1.64}, "gap_at_Γ_eV": {"r²SCAN+rVV10": 6.21, "PBE0-D3(BJ)": 8.26}}, "before the top": {"distances_Å": {"M–X": 1.6, "M–Y": 3.25, "Y–H": 1.34, "X–H": 3.2}, "Bader_charges": {"M": 3.27, "X": -1.65, "Y": 0.06, "H": -0.04}, "Y's_neighbours_Å": "H 1.34, H 1.34", "gap_at_Γ_eV": {"r²SCAN+rVV10": 4.32, "PBE0-D3(BJ)": 6.05}}, "top": {"distances_Å": {"M–X": 1.81, "M–Y": 2.5, "Y–H": 1.94, "X–H": 1.04}, "Bader_charges": {"M": 3.18, "X": -1.53, "Y": -0.57, "H": 0.62}, "gap_at_Γ_eV": {"r²SCAN+rVV10": 4.56, "PBE0-D3(BJ)": 6.23}}, "products": {"distances_Å": {"M–X": 1.93, "M–Y": 2.2, "Y–H": 3.63, "X–H": 0.98}, "Bader_charges": {"M": 3.14, "X": -1.53, "Y": -0.64, "H": 0.69}, "Y's_neighbours_Å": "H 1.34, Si 2.20", "gap_at_Γ_eV": {"r²SCAN+rVV10": 4.67, "PBE0-D3(BJ)": 6.38}}, "atoms_about_M_at_the_top_Å": "Si(M) 0.00 0.00 0.00; O -0.68 1.40 -0.41; O -0.15 -1.35 -0.91; O 1.63 0.35 -0.28; O(X) 0.43 -0.38 1.72; H(H) -0.36 -1.05 1.79; S(Y) -2.13 -0.78 1.04; Si 0.96 -2.53 -1.07; H -2.50 -1.51 -0.01; Si 0.24 0.51 3.15; H -3.10 0.89 0.52; O 1.14 -3.21 0.39; O -0.43 1.94 2.86; O -3.65 1.57 0.06; O -0.75 -0.48 3.90; O 1.69 0.76 3.77", "rates": {"25 °C": {"log10_prefactor_per_s": 12.0, "log10_rate_once_there_per_s": -21.3, "log10_rate_at_1_bar_per_s": -34.8, "its_range_over_the_methods": [-41.0, -33.5], "free_energy_of_reaction_eV": 2.28}, "400 °C": {"log10_prefactor_per_s": 12.0, "log10_rate_once_there_per_s": -2.8, "log10_rate_at_1_bar_per_s": -13.2, "its_range_over_the_methods": [-15.9, -12.6], "free_energy_of_reaction_eV": 2.93}, "900 °C": {"log10_prefactor_per_s": 12.0, "log10_rate_once_there_per_s": 3.5, "log10_rate_at_1_bar_per_s": -5.6, "its_range_over_the_methods": [-7.2, -5.3], "free_energy_of_reaction_eV": 3.75}}}}, {"cell": 1, "atoms_M_and_X": [20, 110], "chosen_for": "being typical", "outcome": "The path has one saddle. The products' lowest form is 0.13 eV under the path's own end.", "over_the_free_gas_and_the_bare_film_eV": {"before the top": {"r²SCAN+rVV10": -0.46, "r²SCAN": -0.17, "rev-vdW-DF2": -0.43, "PBE0-D3(BJ)": -0.48}, "top": {"r²SCAN+rVV10": 2.18, "r²SCAN": 2.51, "rev-vdW-DF2": 2.07, "PBE0-D3(BJ)": 2.13}, "products": {"r²SCAN+rVV10": 1.64, "r²SCAN": 1.97, "rev-vdW-DF2": 1.57, "PBE0-D3(BJ)": 1.58}}, "barrier_eV": {"r²SCAN+rVV10": 2.64, "r²SCAN": 2.68, "rev-vdW-DF2": 2.5, "PBE0-D3(BJ)": 2.61}, "r²SCAN+rVV10": {"zero-point_energies_to_add_eV": {"before the top": 0.05, "top": 0.11, "products": 0.14}, "top's_imaginary_wavenumber_with_the_rest_of_the_film_held_per_cm": 58, "bare_film": {"M's_neighbours_Å": "O 1.60, O 1.60, O 1.61, O 1.61", "X's_neighbours_Å": "Si 1.61, Si 1.61", "angles_at_X_from_M_degrees": [150], "distances_Å": {"M–X": 1.61}, "Bader_charges": {"M": 3.28, "X": -1.64}, "gap_at_Γ_eV": {"r²SCAN+rVV10": 6.21, "PBE0-D3(BJ)": 8.26}}, "before the top": {"distances_Å": {"M–X": 1.62, "M–Y": 4.71, "Y–H": 1.34, "X–H": 3.58}, "Bader_charges": {"M": 3.28, "X": -1.64, "Y": 0.07, "H": 0.0}, "Y's_neighbours_Å": "H 1.34, H 1.34", "gap_at_Γ_eV": {"r²SCAN+rVV10": 4.4, "PBE0-D3(BJ)": 6.1}}, "top": {"distances_Å": {"M–X": 2.01, "M–Y": 2.29, "Y–H": 2.32, "X–H": 0.99}, "Bader_charges": {"M": 3.14, "X": -1.51, "Y": -0.58, "H": 0.67}, "gap_at_Γ_eV": {"r²SCAN+rVV10": 4.15, "PBE0-D3(BJ)": 5.86}}, "products": {"distances_Å": {"M–X": 2.88, "M–Y": 2.13, "Y–H": 2.72, "X–H": 0.97}, "Bader_charges": {"M": 3.12, "X": -1.47, "Y": -0.68, "H": 0.66}, "Y's_neighbours_Å": "H 1.35, Si 2.13", "gap_at_Γ_eV": {"r²SCAN+rVV10": 4.86, "PBE0-D3(BJ)": 6.59}}, "atoms_about_M_at_the_top_Å": "Si(M) 0.00 0.00 0.00; O -1.09 1.04 0.62; O -0.20 -0.43 -1.56; O -0.60 -1.45 0.60; O(X) 1.38 -0.24 1.44; S(Y) 1.46 1.69 -0.48; H(H) 1.52 0.72 1.62; H 2.48 0.96 -0.96; Si 2.93 -0.90 1.45; O 3.09 -1.88 0.20; O -0.50 0.97 3.69; O 3.96 0.34 1.39; O 2.18 0.88 3.86; O 3.08 -1.76 2.81; Si 0.79 0.36 4.48; H 2.71 1.69 3.99", "rates": {"25 °C": {"log10_prefactor_per_s": 10.1, "log10_rate_once_there_per_s": -34.5, "log10_rate_at_1_bar_per_s": -34.6, "its_range_over_the_methods": [-39.8, -32.6], "free_energy_of_reaction_eV": 2.26}, "400 °C": {"log10_prefactor_per_s": 10.5, "log10_rate_once_there_per_s": -9.3, "log10_rate_at_1_bar_per_s": -12.6, "its_range_over_the_methods": [-15.1, -11.8], "free_energy_of_reaction_eV": 2.88}, "900 °C": {"log10_prefactor_per_s": 10.6, "log10_rate_once_there_per_s": -0.8, "log10_rate_at_1_bar_per_s": -5.1, "its_range_over_the_methods": [-6.5, -4.6], "free_energy_of_reaction_eV": 3.65}}}}, {"cell": 2, "atoms_M_and_X": [35, 110], "chosen_for": "a low top", "outcome": "The path has 2 saddles. With the rest of the film held, the reacting atoms have no unstable vibration at the top, so their softest stands in for it, and any rate is rougher.", "over_the_free_gas_and_the_bare_film_eV": {"before the top": {"r²SCAN+rVV10": -0.5, "r²SCAN": -0.19, "rev-vdW-DF2": -0.52, "PBE0-D3(BJ)": -0.53}, "top": {"r²SCAN+rVV10": 1.08, "r²SCAN": 1.38, "rev-vdW-DF2": 0.94, "PBE0-D3(BJ)": 1.0}, "products": {"r²SCAN+rVV10": 0.63, "r²SCAN": 0.95, "rev-vdW-DF2": 0.69, "PBE0-D3(BJ)": 0.51}}, "barrier_eV": {"r²SCAN+rVV10": 1.58, "r²SCAN": 1.58, "rev-vdW-DF2": 1.46, "PBE0-D3(BJ)": 1.53}, "r²SCAN+rVV10": {"zero-point_energies_to_add_eV": {"before the top": 0.04, "top": 0.11, "products": 0.13}, "each_step's_start,_saddle_and_end_over_the_path's_start,_at_the_search's_settings,_eV": [[0.0, 1.51, 1.5], [1.5, 1.6, 1.19]], "bare_film": {"M's_neighbours_Å": "O 1.61, O 1.61, O 1.61, O 1.64", "X's_neighbours_Å": "Si 1.61, Si 1.62", "angles_at_X_from_M_degrees": [140], "distances_Å": {"M–X": 1.61}, "Bader_charges": {"M": 3.26, "X": -1.62}, "gap_at_Γ_eV": {"r²SCAN+rVV10": 6.28, "PBE0-D3(BJ)": 8.32}}, "before the top": {"distances_Å": {"M–X": 1.61, "M–Y": 3.61, "Y–H": 1.34, "X–H": 2.97}, "Bader_charges": {"M": 3.27, "X": -1.63, "Y": 0.05, "H": 0.0}, "Y's_neighbours_Å": "H 1.34, H 1.34", "gap_at_Γ_eV": {"r²SCAN+rVV10": 4.74, "PBE0-D3(BJ)": 6.43}}, "top": {"distances_Å": {"M–X": 2.21, "M–Y": 2.21, "Y–H": 2.35, "X–H": 0.98}, "Bader_charges": {"M": 3.1, "X": -1.46, "Y": -0.61, "H": 0.64}, "gap_at_Γ_eV": {"r²SCAN+rVV10": 4.68, "PBE0-D3(BJ)": 6.39}}, "products": {"distances_Å": {"M–X": 3.35, "M–Y": 2.11, "Y–H": 2.57, "X–H": 0.97}, "Bader_charges": {"M": 3.12, "X": -1.46, "Y": -0.68, "H": 0.64}, "Y's_neighbours_Å": "H 1.35, Si 2.11", "gap_at_Γ_eV": {"r²SCAN+rVV10": 5.22, "PBE0-D3(BJ)": 6.94}}, "atoms_about_M_at_the_top_Å": "Si(M) 0.00 0.00 0.00; O 0.54 -1.27 0.86; O -1.44 0.16 0.78; O -0.57 -0.30 -1.53; O(X) -0.17 2.19 0.28; S(Y) 1.98 0.68 -0.72; H(H) 0.53 2.49 -0.32; H 2.52 0.87 0.50; H -0.32 1.05 -2.60; O 0.17 1.52 2.88; Si 0.03 2.75 1.84; O 1.44 3.50 1.86; O -1.18 3.78 2.14", "rates": {"25 °C": {"log10_prefactor_per_s": 10.0, "log10_rate_once_there_per_s": -16.6, "log10_rate_at_1_bar_per_s": -16.7, "its_range_over_the_methods": [-20.7, -14.6], "free_energy_of_reaction_eV": 1.23}, "400 °C": {"log10_prefactor_per_s": 10.4, "log10_rate_once_there_per_s": -1.4, "log10_rate_at_1_bar_per_s": -4.2, "its_range_over_the_methods": [-6.5, -3.2], "free_energy_of_reaction_eV": 1.82}, "900 °C": {"log10_prefactor_per_s": 10.5, "log10_rate_once_there_per_s": 3.8, "log10_rate_at_1_bar_per_s": -0.2, "its_range_over_the_methods": [-1.5, 0.4], "free_energy_of_reaction_eV": 2.56}}}}, {"cell": 3, "atoms_M_and_X": [4, 85], "chosen_for": "low products", "outcome": "The path has one saddle.", "over_the_free_gas_and_the_bare_film_eV": {"before the top": {"r²SCAN+rVV10": -0.31, "r²SCAN": 0.03, "rev-vdW-DF2": -0.21, "PBE0-D3(BJ)": -0.32}, "top": {"r²SCAN+rVV10": 1.56, "r²SCAN": 1.89, "rev-vdW-DF2": 1.29, "PBE0-D3(BJ)": 1.57}, "products": {"r²SCAN+rVV10": 0.14, "r²SCAN": 0.47, "rev-vdW-DF2": 0.04, "PBE0-D3(BJ)": 0.1}}, "barrier_eV": {"r²SCAN+rVV10": 1.87, "r²SCAN": 1.87, "rev-vdW-DF2": 1.5, "PBE0-D3(BJ)": 1.89}, "r²SCAN+rVV10": {"zero-point_energies_to_add_eV": {"before the top": 0.07, "top": -0.01, "products": 0.14}, "top's_imaginary_wavenumber_with_the_rest_of_the_film_held_per_cm": 859, "bare_film": {"M's_neighbours_Å": "O 1.59, O 1.61, O 1.62, O 1.64", "X's_neighbours_Å": "Si 1.61, Si 1.62", "angles_at_X_from_M_degrees": [141], "distances_Å": {"M–X": 1.61}, "Bader_charges": {"M": 3.27, "X": -1.64}, "gap_at_Γ_eV": {"r²SCAN+rVV10": 6.12, "PBE0-D3(BJ)": 8.18}}, "before the top": {"distances_Å": {"M–X": 1.61, "M–Y": 3.45, "Y–H": 1.34, "X–H": 4.35}, "Bader_charges": {"M": 3.27, "X": -1.64, "Y": 0.04, "H": 0.02}, "Y's_neighbours_Å": "H 1.34, H 1.34", "gap_at_Γ_eV": {"r²SCAN+rVV10": 4.24, "PBE0-D3(BJ)": 5.93}}, "top": {"distances_Å": {"M–X": 1.91, "M–Y": 2.35, "Y–H": 1.53, "X–H": 1.31}, "Bader_charges": {"M": 3.16, "X": -1.52, "Y": -0.41, "H": 0.42}, "gap_at_Γ_eV": {"r²SCAN+rVV10": 5.4, "PBE0-D3(BJ)": 7.2}}, "products": {"distances_Å": {"M–X": 3.11, "M–Y": 2.12, "Y–H": 3.09, "X–H": 0.98}, "Bader_charges": {"M": 3.13, "X": -1.49, "Y": -0.64, "H": 0.67}, "Y's_neighbours_Å": "H 1.35, Si 2.12", "gap_at_Γ_eV": {"r²SCAN+rVV10": 4.79, "PBE0-D3(BJ)": 6.51}}, "atoms_about_M_at_the_top_Å": "Si(M) 0.00 0.00 0.00; O -0.53 0.08 -1.52; O 0.11 -1.54 0.61; O 1.63 0.25 -0.23; O(X) -1.81 0.13 0.60; H(H) -1.50 1.38 0.86; S(Y) -0.16 2.12 1.02; H -0.14 2.76 -0.16; Si -2.85 -0.68 1.55; O -2.81 -2.25 1.24; O -2.37 -0.44 3.08; O -3.03 2.31 -0.92; O -4.37 -0.12 1.33; O -3.13 3.61 1.40", "rates": {"25 °C": {"log10_prefactor_per_s": 13.7, "log10_rate_once_there_per_s": -18.0, "log10_rate_at_1_bar_per_s": -21.5, "its_range_over_the_methods": [-27.1, -17.0], "free_energy_of_reaction_eV": 0.75}, "400 °C": {"log10_prefactor_per_s": 12.9, "log10_rate_once_there_per_s": -1.2, "log10_rate_at_1_bar_per_s": -6.8, "its_range_over_the_methods": [-9.3, -4.8], "free_energy_of_reaction_eV": 1.35}, "900 °C": {"log10_prefactor_per_s": 12.7, "log10_rate_once_there_per_s": 4.6, "log10_rate_at_1_bar_per_s": -1.6, "its_range_over_the_methods": [-3.0, -0.4], "free_energy_of_reaction_eV": 2.09}}}}, {"cell": 3, "atoms_M_and_X": [20, 59], "chosen_for": "being typical", "outcome": "The path has one saddle. The products' lowest form is 0.06 eV under the path's own end.", "over_the_free_gas_and_the_bare_film_eV": {"before the top": {"r²SCAN+rVV10": -0.22, "r²SCAN": 0.13, "rev-vdW-DF2": -0.13, "PBE0-D3(BJ)": -0.2}, "top": {"r²SCAN+rVV10": 2.25, "r²SCAN": 2.62, "rev-vdW-DF2": 2.07, "PBE0-D3(BJ)": 2.28}, "products": {"r²SCAN+rVV10": 1.22, "r²SCAN": 1.6, "rev-vdW-DF2": 1.15, "PBE0-D3(BJ)": 1.16}}, "barrier_eV": {"r²SCAN+rVV10": 2.47, "r²SCAN": 2.49, "rev-vdW-DF2": 2.2, "PBE0-D3(BJ)": 2.48}, "r²SCAN+rVV10": {"zero-point_energies_to_add_eV": {"before the top": 0.1, "top": 0.0, "products": 0.13}, "top's_imaginary_wavenumber_with_the_rest_of_the_film_held_per_cm": 744, "bare_film": {"M's_neighbours_Å": "O 1.60, O 1.61, O 1.62, O 1.62", "X's_neighbours_Å": "Si 1.60, Si 1.61", "angles_at_X_from_M_degrees": [156], "distances_Å": {"M–X": 1.61}, "Bader_charges": {"M": 3.27, "X": -1.63}, "gap_at_Γ_eV": {"r²SCAN+rVV10": 6.12, "PBE0-D3(BJ)": 8.18}}, "before the top": {"distances_Å": {"M–X": 1.61, "M–Y": 4.02, "Y–H": 1.33, "X–H": 2.43}, "Bader_charges": {"M": 3.27, "X": -1.64, "Y": 0.09, "H": -0.03}, "Y's_neighbours_Å": "H 1.33, H 1.34", "gap_at_Γ_eV": {"r²SCAN+rVV10": 4.33, "PBE0-D3(BJ)": 6.03}}, "top": {"distances_Å": {"M–X": 1.94, "M–Y": 2.35, "Y–H": 1.56, "X–H": 1.26}, "Bader_charges": {"M": 3.15, "X": -1.51, "Y": -0.52, "H": 0.44}, "gap_at_Γ_eV": {"r²SCAN+rVV10": 5.42, "PBE0-D3(BJ)": 7.18}}, "products": {"distances_Å": {"M–X": 2.9, "M–Y": 2.12, "Y–H": 3.82, "X–H": 0.97}, "Bader_charges": {"M": 3.12, "X": -1.45, "Y": -0.68, "H": 0.65}, "Y's_neighbours_Å": "H 1.35, Si 2.12", "gap_at_Γ_eV": {"r²SCAN+rVV10": 4.81, "PBE0-D3(BJ)": 6.55}}, "atoms_about_M_at_the_top_Å": "Si(M) 0.00 0.00 0.00; O -0.58 1.49 0.31; O 0.13 -1.05 1.26; O -1.39 -0.70 -0.60; O(X) 1.86 0.48 0.28; H(H) 1.99 -0.05 -0.85; S(Y) 1.06 -0.24 -2.09; H 0.99 -1.59 -2.05; Si 2.96 1.67 0.17; O -1.14 -1.93 -2.95; O 2.29 3.12 0.26; O 3.74 1.50 -1.27; O 3.62 -2.12 -1.53; O 4.07 1.56 1.34", "rates": {"25 °C": {"log10_prefactor_per_s": 13.9, "log10_rate_once_there_per_s": -27.8, "log10_rate_at_1_bar_per_s": -33.5, "its_range_over_the_methods": [-39.7, -30.5], "free_energy_of_reaction_eV": 1.82}, "400 °C": {"log10_prefactor_per_s": 13.1, "log10_rate_once_there_per_s": -5.4, "log10_rate_at_1_bar_per_s": -12.3, "its_range_over_the_methods": [-15.0, -10.9], "free_energy_of_reaction_eV": 2.41}, "900 °C": {"log10_prefactor_per_s": 12.8, "log10_rate_once_there_per_s": 2.2, "log10_rate_at_1_bar_per_s": -4.8, "its_range_over_the_methods": [-6.4, -4.1], "free_energy_of_reaction_eV": 3.15}}}}], "run_times": ["r²SCAN+rVV10 relaxation of the film alone, in VASP, 3 runs (117 atoms): 204 to 357 s each on 16 vCPUs (AMD EPYC, Intel Xeon).", "a search for the reaction's paths with the learned potential PET-MAD and D3(BJ), 3 runs (120 atoms): 5,235 to 5,979 s each on 8 vCPUs (AMD EPYC).", "r²SCAN+rVV10 search for the saddle and its two sides, in VASP, with the learned potential PET-MAD choosing the steps, 6 runs (120 atoms): 1,982 to 5,176 s each on 16 vCPUs (AMD EPYC, Intel Xeon).", "r²SCAN+rVV10 relaxation of the products, in VASP, with the learned potential PET-MAD choosing the steps, 6 runs (120 atoms): 172 to 549 s each on 16 vCPUs (AMD EPYC, Intel Xeon).", "single points in r²SCAN+rVV10, then rev-vdW-DF2, then r²SCAN, then PBE0-D3(BJ), in VASP, 22 runs (3 to 120 atoms): 213 to 2,229 s each on 16 vCPUs (AMD EPYC, Intel Xeon).", "r²SCAN+rVV10 vibrations of the reacting atoms, by finite differences, in VASP, 24 runs (117 to 120 atoms): 670 to 2,660 s each on 16 vCPUs (AMD EPYC, Intel Xeon).", "r²SCAN+rVV10 single points with no spin, opposed spins and as a triplet, in VASP, 12 runs (120 atoms): 415 to 4,837 s each on 16 vCPUs (AMD EPYC, Intel Xeon).", "r²SCAN+rVV10 relaxation of the film once the gas is taken out, in VASP, with the learned potential PET-MAD choosing the steps, 6 runs (117 atoms): 267 to 542 s each on 16 vCPUs (AMD EPYC).", "r²SCAN+rVV10 relaxation and vibrations of the free gas, in VASP (3 atoms): 383 s on 16 vCPUs (AMD EPYC)."]}